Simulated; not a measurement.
{"formula": "RbScCr2O8", "space_group": "C2/m", "property": "effective masses", "method": {"name": "r²SCAN without spin–orbit coupling or phonons, as the bare bands' conductivity masses, averaged over each edge's carriers at 300 K", "program": "The DFT code and BoltzTraP2 26.3.1", "known_error": "We have no test on bands as narrow as its holes', whose masses depend strongly on the functional, and whose real carriers often hop as small polarons, while in our tests the electrons' masses of 12 semiconductors were 8% off HSE06's."}, "notes": ["A carrier's mass is the harmonic mean over directions.", "The distance to the next band is the least at one k-point, among the states within 0.1 eV of the edge.", "Coordinates of k are in the reciprocal axes of the conventional cell.", "The remaining notes are on the crystal's structure and ground state.", "In a chromate or an alkali metal's vanadate, the gap in r²SCAN can be too wide, as four were by 15 to 23% in our tests."], "structure": {"cell": {"a": 9.052, "b": 5.607, "c": 8.099, "beta": 94.37}, "sites": [["Rb", "2a", 0, 0, 0], ["Sc", "2c", 0, 0, 0.5], ["Cr", "4i", 0.3697, 0, 0.7087], ["O", "4i", 0.225, 0, 0.5742], ["O", "4i", 0.3201, 0, 0.8938], ["O", "8j", 0.0299, 0.2576, 0.3187]], "relaxed_in": "r²SCAN", "starting_structure": "a calculated one from the Materials Cloud three-dimensional crystals database, as copied in the data set Massive Atomic Diversity"}, "values": {"electron_mass_mₑ": 1.8, "electron_masses_by_direction_mₑ": {"along b": 1.1, "normal to the bc plane": 1.6, "along c": 8.5}, "electron_density_of_states_mass_mₑ": 2.0, "effective_density_of_conduction_states_at_300_K_per_cm3": 7.1e+19, "conduction_bottom_at": "Γ", "distance_to_the_next_conduction_band_eV": 0.14, "hole_mass_mₑ": 3.7, "hole_masses_by_direction_mₑ": {"along b": 1.7, "at 27° from a": 5.9, "at 27° from the normal to the ab plane": 19}, "hole_density_of_states_mass_mₑ": 5.1, "effective_density_of_valence_states_at_300_K_per_cm3": 2.9e+20, "valence_top_at": "zone-boundary point k = (0, 0, 0.5)", "distance_to_the_next_valence_band_eV": 0.1}, "ground_state": {"method": "r²SCAN", "program": "dft", "energy_above_hull_meV_per_atom": 0, "magnetic_order": "none"}, "run_times": {"this_property": ["r²SCAN single point with band energies, 5 runs (12 atoms, 48 k-points): from 6 s (bands at 82 k-points) to 12 s (bands at 320 k-points) on 16 vCPUs (AMD EPYC), summing to 49 s.", "BoltzTraP2, band interpolation and Boltzmann transport (12 atoms, 8 bands, 592 irreducible k-points): 9 s on 4 vCPUs (AMD EPYC).", "Together these used 14 vCPU-minutes."]}}